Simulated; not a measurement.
{"formula": "Nd(IO3)3", "space_group": "P2_1/c", "property": "point defect", "of": {"defect": "La on Nd's site"}, "method": {"name": "HSE06 supercell at one k-point, with the atoms held where r²SCAN left them after a search in PBEsol, and corrected for its size", "program": "VASP 6.6.1, with our DFT code for the band gap and the permittivities, and pydefect 0.10.1 for the correction"}, "notes": ["Charges from +2 to −2 were calculated, in a supercell of 104 atoms whose images lie 10.7 Å apart. There, at one mean-value k-point, away from Γ, VASP relaxed 17 defect structures with PBEsol, and then, with r²SCAN, the best at each charge that the defect held. A relaxation stops, often at its first step in the second functional, once it is predicted to gain under 4 meV more in the first or 8 meV in the second, and that gain is counted. One that runs out of steps may have up to 50 meV left. The size correction (after Kumagai and Oba) uses a static permittivity of 8.8 to 15.2 by axis.", "Where La has a partly filled d or f shell, its levels are less sure, since its structures and spins come from semilocal functionals, and a hybrid too can misplace such a shell.", "An electron that might trap itself beside it wasn't sought. This La has no valence electron left to give once the defect's charge is 0, so at +2 the further holes are on the host's atoms. Only the nearest neighbours are listed, so longer bonds may be left out.", "The remaining notes are on the crystal's structure and ground state.", "Nd is calculated as trivalent, with its 4f electrons held in the core, so their moment and levels are left out. Its PAW file is pslibrary's, regenerated with an added f projector that was set by agreement with VASP.", "The gap in r²SCAN is usually too narrow, but the 4f levels that are left out, above all Pr's and Tb's, can really lie inside a wide gap, and make the real one narrower still.", "The ground state's values with spin–orbit coupling are our DFT code's without it, plus the changes that VASP finds in r²SCAN, since our DFT code can't add it with our PAW files that hold 4f electrons in the core."], "caution": "Some of these results are doubtful; see the notes after them.", "values": {"host_band_gap_eV": 4.91, "stable_charges": null, "transition_levels": [{"charges": "+2/0", "above_valence_band_eV": null, "below_conduction_band_eV": null}]}, "structure": {"cell": {"a": 8.866, "b": 5.947, "c": 16.839, "beta": 114.56}, "sites": [["Nd", "4e", 0.1396, 0.2313, 0.0996], ["I", "4e", 0.0703, 0.1863, 0.3507], ["I", "4e", 0.3591, 0.6393, 0.5225], ["I", "4e", 0.4168, 0.5916, 0.801], ["O", "4e", 0.0609, 0.0528, 0.703], ["O", "4e", 0.0931, 0.0894, 0.458], ["O", "4e", 0.0952, 0.609, 0.67], ["O", "4e", 0.1349, 0.5975, 0.4911], ["O", "4e", 0.3338, 0.5892, 0.8829], ["O", "4e", 0.3428, 0.1834, 0.2548], ["O", "4e", 0.3595, 0.0859, 0.9471], ["O", "4e", 0.3702, 0.5003, 0.1329], ["O", "4e", 0.4028, 0.0304, 0.1194]], "relaxed_in": "r²SCAN", "starting_structure": "a calculated one from the Materials Project"}, "ground_state": {"method": "r²SCAN", "program": "our DFT code", "energy_above_hull_meV_per_atom": 0, "magnetic_order_without_4f_moments": "none"}, "notes_on_the_results": {"notes": ["VASP then ran HSE06 on four of the defect's structures and on the perfect cell, with the atoms held. Those are the states that were stable in r²SCAN or might become so, with any other spin that lay lowest in PBEsol but that neither of the two could hold, and the hybrid hasn't tested any other charge. The valence-band top is the perfect cell's highest level, moved by r²SCAN's step from its k-point to the true top, and the gap of 4.9 eV is HSE06's by our DFT code. These values leave out spin–orbit coupling, which narrows the ground state's gap by 0.09 eV. The 4f electrons of Nd are held in the core, so any band edge, level or trapping that they would bring is left out.", "The study in r²SCAN has these doubts. At a charge of +2, but for the move of the valence-band top to HSE06's, holes are bound hardly more deeply than in the perfect crystal, if at all, and may lie on the host. So that charge isn't counted. The charge +1 misses being stable by 0.13 eV. But its hole is taken to move with the valence-band top from r²SCAN to HSE06, which adds 0.66 eV, while those at +2 aren't, in much the same structure. So it may be stable, and its energy and levels aren't settled. Whether a charge more positive than 0 is stable isn't known, since that turns on an energy that this method can't give. The hybrid ran only on its structures, so a level beside a charge of +2 isn't settled here either.", "As the Fermi level rises through the gap, the defect's charge seems to go from +2 to 0. (+2/0) isn't settled, and came out 0.62 eV above the valence-band top and 4.28 eV below the conduction-band bottom. It takes more than one electron at once (negative U), and there the charge +1 lies 0.54 eV higher. No negative state was found to be stable in the gap.", "Counting from the valence-band top, the study from r²SCAN's energies, in the same gap, has (+2/0) at 0.66 eV. Not all of that study's levels are settled.", "At a charge of 0, it has 9 O at 2.44 to 2.85 Å, where Nd had 9 O at 2.41 to 2.84 Å. At a charge of +2, it has 9 O at 2.42 to 2.78 Å, where Nd had 9 O at 2.41 to 2.84 Å, and one O atom has moved 1.3 Å off its site, and two O have formed a bond of 1.47 Å.", "At a charge of +2, HSE06 leaves a force of 1.1 eV/Å, net of any in the perfect cell, on an atom, so that state might gain up to some tenths of an eV by relaxing.", "HSE06 often makes so wide a gap too narrow, by a few tenths of an eV or, in the widest, by over 2 eV, so levels may lie further from one edge or both than is given, and one just inside the true gap may be missed."], "on_the_method": {"known_error": "This sort of defect wasn't checked systematically, but donors' levels deeper than 0.1 eV were 0.3 eV from measured ones on average, and anion vacancies' 0.5 eV."}}, "run_times": {"this_property": ["Our DFT code, r²SCAN single point (52 atoms, 12 k-points): 10 s on 16 vCPUs (AMD EPYC).", "Our DFT code, HSE06 single point with band energies (52 atoms, 8 k-points, bands at 2 k-points): 5.0 min on 32 vCPUs (Intel Xeon).", "Our DFT code, r²SCAN single point with band energies (52 atoms, 30 k-points, bands at 4 k-points): 18 s on 16 vCPUs (Intel Xeon).", "Our DFT code, r²SCAN DFPT Γ-point phonons, permittivity and Born charges with their ground state (52 atoms, 12 k-points, 48-point k-mesh for the field's response in a reduced basis): 86 min on 16 vCPUs (AMD EPYC).", "pydefect, finite-size charge corrections, 26 runs: 2 to 8 s each on 4 vCPUs, summing to 93 s.", "Its runs, timed or not, include those on the perfect crystal, and the semilocal search for the defect's structures."]}}